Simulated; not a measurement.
{"formula": "ScZrPd2", "space_group": "Fm-3m", "property": "plasma frequency and Fermi velocity", "method": {"name": "r²SCAN", "program": "The DFT code and BoltzTraP2 26.3.1", "known_error": "In our tests on 28 metals, its plasma frequencies missed the measured ones by 13% in the median and were mostly too high, most of all in the magnets Fe and FeSn, at 1.7 and 2.6 times the measured."}, "notes": ["BoltzTraP2 interpolated the bands from 256 irreducible k-points. The sums over the Fermi surface are at 300 K, without spin–orbit coupling. The plasma frequency is Drude's, unscreened. All electrons are taken to have one mean free path λ, which isn't calculated. Correlations that make electrons heavier are left out."], "structure": {"cell": {"a": 6.638}, "sites": [["Sc", "4a", 0, 0, 0], ["Zr", "4b", 0.5, 0.5, 0.5], ["Pd", "8c", 0.25, 0.25, 0.25]], "relaxed_in": "r²SCAN", "starting_structure": "a calculated one from the Alexandria database"}, "values": {"plasma_frequency_eV": 5.34, "rms_fermi_velocity_1e5_m_per_s": 4.97, "resistivity_times_mean_free_path_1e-16_ohm_m2": 9.06}, "ground_state": {"method": "r²SCAN", "program": "dft", "energy_above_hull_meV_per_atom": 56, "magnetic_order": "none"}, "notes_on_the_results": {"notes": ["On their own k-mesh, these sums have 0.81 states per eV and atom at the Fermi level."]}, "run_times": {"this_property": ["r²SCAN single point with band energies, 5 runs (4 atoms, 9×9×9 k-mesh): from 6 s (bands at 45 k-points) to 27 s (bands at 320 k-points) on 4 vCPUs (Intel Xeon), summing to 64 s.", "BoltzTraP2, band interpolation and Boltzmann transport, 3 runs (4 atoms, 4 bands): from 6 s (104 irreducible k-points) to 8 s (45 irreducible k-points) on 4 vCPUs (AMD EPYC), summing to 21 s.", "Together these used 5.7 vCPU-minutes."]}}